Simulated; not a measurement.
{"film": "amorphous InGaZnO₄ (cooled at 3 K/ps)", "defect": "an oxygen vacancy", "method": "Plane-wave PAW DFT in VASP 6.6.1, with the potentials In_d, Ga_d_GW, Zn, O and H, at 450 eV, in a periodic amorphous cell of about 72 metal atoms, made self-consistent at the one k-point (¼, ¼, ¼). Each run begins with a rough one in PBEsol, which in a charged cell gives a BRMIX warning, as it starts from neutral atoms. Every run is a single point at a structure that r²SCAN relaxed in our DFT code, in a cell that a learned potential had quenched. A defect's structure is a minimum from a search about one site. It needn't be the lowest there, nor its charge the stable one. The cell has one defect for about 100 O, and a uniform background cancels any charge. Its O are matched to the perfect film's by the least movement, which also names any vacant site, and a distance from the defect is from the nearest of that site and its H. r²SCAN and LAK are meta-GGAs, and HSE06 is a screened hybrid. A hyperfine coupling, as ESR or ENDOR sees it, is between the cell's one unpaired electron and a nucleus, with the atoms at rest, scalar relativity and no spin–orbit coupling. It has an isotropic (Fermi contact) part and a dipolar one, and its principal values include both. The core's polarisation is included for O, and left out for the metals. The nuclear g-factors are 5.586 for ¹H, −0.758 for ¹⁷O, 1.231 for ¹¹⁵In, 1.344 for ⁶⁹Ga and 0.350 for ⁶⁷Zn, from PySCF's table. An atom's spin is that within its own sphere, so the atoms' spins add up to less than one, and H's small sphere holds only about 37% of a neutral H atom's. The spread is the share of the atoms over which the spin lies, by the participation ratio of their spins' sizes. The pattern's standard deviation is that in field of all the ESR lines together, resolved splittings included, from the couplings of all the cell's In, Ga and H, taken as those isotopes, over all directions, at a g of 2 and in a much greater field. It isn't one line's width, and where one nucleus gives most of it, ESR may see separate lines. In, Ga and Zn count as bonded to O within 2.65, 2.35 and 2.5 Å, and to H within 2.45, 2.2 and 2.25, and H to O within 1.3.", "film's_making": "The film is modelled by 8 cubic, periodic and stoichiometric cells of 168 atoms, with no surface and no hydrogen of their own. A learned potential cooled each from a melt, at 3 K/ps from 1,900 to 700 K, at no pressure. r²SCAN relaxed the cells to zero pressure, though a cube keeps a shear stress of about 1 GPa, and aged them: it put a vacancy (neutral, and +2) or a proton at each O, or a hydride beside each metal atom, relaxed, undid that and relaxed again, and kept any form that was over 0.04 eV lower with no O–O or metal–metal bond. A wider search can still find lower ones. A sputtered or ALD film isn't made so, and its structure may differ.", "known_errors": "Such a form is almost never the stable one, and many sites have none. Of about 2,100, 99% lay over the mean of the two neighbouring charges in HSE06, and a neutral H atom by 1.7 to 3.2 eV. In eight small radicals in r²SCAN, each element's largest principal values were on average within 3% of those of PySCF with all electrons. In another, whose spin lies in a p orbital of O, r²SCAN's isotropic part there was 50% too large, and HSE06's 4%. At a Zn with spin in its d shell, the core's term that is left out can exceed the isotropic coupling. In six defects' cells in r²SCAN, four k-points moved the largest isotropic coupling by at most 3%, though in three the gap closed, so a larger cell, which wasn't tried, might not hold the electron so. LAK's and HSE06's values are at r²SCAN's structure, and would differ at their own. No second code has repeated a film.", "lab_check": "Against the largest principal values at ten nuclei, of interstitial Zn in ZnSe, H in CaF₂, muonium in MgO and the radicals ZnH, GaO and InO, HSE06's median miss was 5%, with eight within 30%, which passes our bars of 15% and three quarters. r²SCAN's was 5%, and LAK's 6%. But the only Ga and In among them, in GaO and InO, were 46 and 68% too small in HSE06, 30 and 44% in r²SCAN, and 10 and 12% in LAK. We found no measured coupling of a vacancy, or in a film.", "series": "Hyperfine couplings: oxygen vacancies in amorphous InGaZnO₄ (cooled at 3 K/ps)", "cell": {"name": "cell 4, site 108, from a later search", "atoms_with_no_defect": "In24 Ga24 Zn24 O96", "side_Å": 12.76, "film's_density_g/cm³": 5.88}, "charge": "+1", "metals_about_the_vacant_site_in_the_perfect_film": "GaZn3", "atoms_within_4_Å_of_the_defect_or_described_below,_by_their_numbers_in_this_cell,_xyz_in_Å": "the vacant site: 0.00 0.00 0.00; Ga 37: -0.49 0.48 1.70; Zn 69: -0.59 -1.89 -0.64; O 75: 1.97 -1.05 -1.71; O 85: -1.25 -1.17 2.26; Zn 50: 2.37 -1.61 0.10; O 72: 0.74 -2.73 0.55; O 123: -2.11 1.65 -1.09; Zn 67: -0.76 1.72 -2.44; O 97: -2.44 -1.63 -0.99; O 121: 1.16 2.02 -2.05; O 143: 0.81 0.89 2.94; O 136: -1.83 1.61 2.19; Ga 35: -3.19 0.18 -0.88; O 166: -0.97 -0.14 -3.25; O 105: 3.13 1.39 -0.56; Ga 25: 2.47 0.66 -2.43; Zn 70: 0.10 -2.67 2.37; O 78: 2.98 -0.87 1.77; O 157: 0.13 -3.10 -1.99; O 145: 0.57 3.53 1.08; In 17: 1.97 3.16 -0.39; Zn 68: -3.13 -1.34 1.77; Zn 52: 3.57 0.90 1.30; In 12: 0.39 -4.66 -0.53; Zn 65: -1.18 -1.10 4.30", "about_this_form": ["In r²SCAN this form's highest filled level lies over the conduction edge or within 0.6 eV of it, so in a larger cell the band may take its electrons."], "electrons": "one more than O²⁻, OH⁻, H⁻ and H₂ need", "spin's_spread": {"r²SCAN": 0.031, "LAK": 0.032, "HSE06": 0.026}, "atom_with_the_most_spin_in_its_sphere": {"r²SCAN": "Ga 37", "LAK": "Ga 37", "HSE06": "Ga 37"}, "nuclei,_which_are_any_H_and_the_atoms_with_the_most_spin_or_contact_density": [{"nucleus": "⁶⁹Ga of atom 37", "neighbours": "O at 1.83, 1.85 and 1.90 Å; nearest metal Ga at 3.12 Å", "from_the_defect_Å": 1.83, "in_the_perfect_film": "O at 1.81, 1.84, 1.85 and 1.89 Å; nearest metal Ga at 3.10 Å", "moved_from_there_Å": 0.02, "spin_in_s,_p_and_d": {"r²SCAN": "0.115 0.115 0.000", "LAK": "0.119 0.113 -0.001", "HSE06": "0.120 0.118 0.004"}, "isotropic_coupling_MHz": {"r²SCAN": 2218, "LAK": 2329, "HSE06": 2279}, "principal_values_MHz": {"r²SCAN": [2145, 2147, 2362], "LAK": [2252, 2254, 2482], "HSE06": [2203, 2205, 2429]}}, {"nucleus": "¹⁷O of atom 85", "neighbours_(and_how_many_O_each_metal_has)": "Ga at 1.90 Å (3 O), Zn at 1.95 Å (4 O), Zn at 2.02 Å (4 O), Zn at 2.04 Å (4 O)", "from_the_defect_Å": 2.84, "in_the_perfect_film": "Ga at 1.89 Å (4 O), Zn at 1.95 Å (4 O), Zn at 2.00 Å (4 O), Zn at 2.03 Å (4 O)", "moved_from_there_Å": 0.07, "spin_in_s,_p_and_d": {"r²SCAN": "0.007 0.058 0.000", "LAK": "0.007 0.062 0.000", "HSE06": "0.008 0.058 0.000"}, "isotropic_coupling_MHz": {"r²SCAN": -66.2, "LAK": -68.4, "HSE06": -69.7}, "principal_values_MHz": {"r²SCAN": [-54.4, -54.6, -89.7], "LAK": [-56.6, -56.9, -91.7], "HSE06": [-57.5, -57.8, -93.8]}}, {"nucleus": "¹⁷O of atom 143", "neighbours_(and_how_many_O_each_metal_has)": "Ga at 1.85 Å (3 O), In at 2.18 Å (5 O), In at 2.20 Å (6 O)", "from_the_defect_Å": 3.18, "in_the_perfect_film": "Ga at 1.84 Å (4 O), In at 2.18 Å (5 O), In at 2.19 Å (6 O)", "moved_from_there_Å": 0.05, "spin_in_s,_p_and_d": {"r²SCAN": "0.005 0.052 0.000", "LAK": "0.005 0.057 0.000", "HSE06": "0.005 0.052 0.000"}, "isotropic_coupling_MHz": {"r²SCAN": -40.2, "LAK": -42.0, "HSE06": -39.9}, "principal_values_MHz": {"r²SCAN": [-29.5, -29.6, -61.3], "LAK": [-31.2, -31.4, -63.3], "HSE06": [-29.1, -29.4, -61.2]}}, {"nucleus": "⁶⁷Zn of atom 69", "neighbours": "O at 1.91, 1.95 and 1.98 Å; nearest metal In at 2.95 Å", "from_the_defect_Å": 2.08, "in_the_perfect_film": "O at 1.94, 1.95, 2.03 and 2.09 Å; nearest metal Zn at 2.67 Å", "moved_from_there_Å": 0.12, "spin_in_s,_p_and_d": {"r²SCAN": "0.009 0.010 0.008", "LAK": "0.008 0.010 0.010", "HSE06": "0.010 0.011 0.007"}, "isotropic_coupling_MHz": {"r²SCAN": 42.4, "LAK": 33.3, "HSE06": 41.9}, "principal_values_MHz": {"r²SCAN": [38.7, 41.4, 47.3], "LAK": [29.1, 32.1, 38.7], "HSE06": [38.2, 40.5, 46.8]}}, {"nucleus": "⁶⁷Zn of atom 65", "neighbours": "O at 1.97, 2.02, 2.04 and 2.06 Å; nearest metal Zn at 2.80 Å", "from_the_defect_Å": 4.6, "in_the_perfect_film": "O at 1.97, 2.00, 2.03 and 2.06 Å; nearest metal Zn at 2.78 Å", "moved_from_there_Å": 0.04, "spin_in_s,_p_and_d": {"r²SCAN": "0.004 0.002 0.002", "LAK": "0.003 0.002 0.002", "HSE06": "0.003 0.002 0.001"}, "isotropic_coupling_MHz": {"r²SCAN": 16.0, "LAK": 13.9, "HSE06": 14.0}, "principal_values_MHz": {"r²SCAN": [15.2, 15.6, 17.2], "LAK": [13.1, 13.5, 15.2], "HSE06": [13.3, 13.6, 15.0]}}, {"nucleus": "¹¹⁵In of atom 12", "neighbours": "O at 2.10, 2.12, 2.16, 2.23, 2.24 and 2.41 Å; nearest metal Zn at 2.95 Å", "from_the_defect_Å": 4.71, "in_the_perfect_film": "O at 2.12, 2.13, 2.15, 2.16, 2.20 and 2.49 Å; nearest metal Zn at 2.98 Å", "moved_from_there_Å": 0.08, "spin_in_s,_p_and_d": {"r²SCAN": "0.002 0.001 0.000", "LAK": "0.002 0.001 0.000", "HSE06": "0.002 0.001 0.000"}, "isotropic_coupling_MHz": {"r²SCAN": 58.1, "LAK": 45.8, "HSE06": 50.3}, "principal_values_MHz": {"r²SCAN": [57.0, 57.4, 60.0], "LAK": [44.7, 45.0, 47.7], "HSE06": [49.3, 49.6, 52.2]}}], "ESR_pattern's_standard_deviation_mT": {"whole": {"r²SCAN": 89.2, "LAK": 93.4, "HSE06": 91.5}, "without_the_nucleus_that_adds_most": {"r²SCAN": 10.1, "LAK": 7.3, "HSE06": 8.2}}, "run_times": ["r²SCAN single point with spin, and hyperfine couplings, in VASP (167 atoms): 2,638 s on 16 vCPUs (AMD EPYC).", "LAK single point with spin, and hyperfine couplings, in VASP (167 atoms): 1,691 s on 16 vCPUs (AMD EPYC).", "HSE06 single point with spin, and hyperfine couplings, in VASP (167 atoms): 3,317 s on 32 vCPUs (Intel Xeon)."]}